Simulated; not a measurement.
{"formula": "KI", "space_group": "Pm-3m", "property": "band gap under pressure", "method": {"name": "r²SCAN+rVV10, from cells of slightly less and more volume with the shape and atoms relaxed, at 0 K", "program": "dft", "known_error": "In our tests of r²SCAN on nine mostly stiff crystals without moments, the gap's dE/d ln V was on average 1.0 eV from the measured one and its dE/dP 7 meV per GPa, though a soft crystal's error per GPa can be many times that."}, "notes": ["The slopes leave out spin–orbit coupling, which can change them.", "The remaining notes are on the crystal's structure and ground state.", "A real form can lie above another if it is made at high pressure or temperature. DFT can also misrank two forms, as r²SCAN puts rutile above anatase, and hcp Co above bcc.", "The gap of a halide in r²SCAN+rVV10 is typically 25 to 35% too narrow, by our tests."], "values": {"gap_slope_with_pressure_meV_per_GPa": 188, "gap_slope_with_log_volume_eV": -3.11, "least_direct_gap_slope_with_log_volume_eV": 1.06, "hydrostatic_bulk_modulus_GPa": 16.5}, "measured": ["Measured: bulk modulus 10.1 GPa (CsCl structure, high-pressure phase, equation-of-state fit extrapolated to zero pressure, high-pressure X-ray diffraction).", "Measured: bulk modulus 24.2 GPa (8-coordinate, high-pressure phase).", "Measured on KI (NaCl structure, Fm-3m): pressure slope of the gap 171 meV/GPa (from shift of lowest exciton absorption peak, up to 3 kbar, UV absorption under pressure).", "Measured on KI (NaCl structure, Fm-3m): pressure slope of the gap 171 meV/GPa (from exciton energy shift)."], "structure": {"cell": {"a": 4.238}, "sites": [["K", "1a", 0, 0, 0], ["I", "1b", 0.5, 0.5, 0.5]], "relaxed_in": "r²SCAN+rVV10", "starting_structure": "a calculated one from the Materials Project"}, "ground_state": {"method": "r²SCAN+rVV10", "program": "dft", "energy_above_hull_meV_per_atom": 41, "band_gap_eV": 4.07, "band_gap_with_spin_orbit_eV": 4.01, "magnetic_order": "none"}, "notes_on_the_results": {"notes": ["With 2% less and more volume (steps of 0.02 in ln V), and the shape and atoms relaxed, the pressure changes by +0.35 and −0.31 GPa, which is a bulk modulus of 16.5 GPa.", "The r²SCAN+rVV10 gap changes by +64 meV when squeezed and by −61 meV when stretched, so dE/d ln V is −3.11 eV and dE/dP is 188.4 meV per GPa.", "The least direct gap changes by −22 meV when squeezed and by +21 meV when stretched, so its dE/d ln V is 1.06 eV and its dE/dP is −64.2 meV per GPa.", "The remaining notes are on the crystal's structure and ground state.", "The crystal lies 41 meV per atom above another structure of this formula, a measured one (COD 9008654) in space group Fm-3m."]}, "run_times": {"this_property": ["r²SCAN+rVV10 relaxation in a fixed cell, 3 runs (2 atoms, 500 k-points, 1 step): 6 s each on 4 vCPUs (AMD EPYC), summing to 18 s.", "r²SCAN+rVV10 single point with band energies, 3 runs (2 atoms, bands at 19 k-points): from 5 s (128 k-points) to 5 s (108 k-points) on 4 vCPUs (AMD EPYC), summing to 15 s.", "Together these used 2.2 vCPU-minutes."]}}